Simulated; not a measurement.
{"formula": "SiCl2", "space_group": "Pnma", "property": "refractive index and optical absorption", "method": {"name": "r²SCAN+rVV10 by independent particles, moved to HSE06's gap, without excitons, local fields, phonons or spin–orbit coupling", "program": "dft", "known_error": "In our tests on 54 crystals with direct gaps over 1.2 eV, it missed the refractive index measured below the gap by 3% on average, while Abbe numbers were about a quarter too high, and absorption near the edge was often only half the measured."}, "notes": ["Local fields would lower the index and the absorption most for light polarised perpendicular to its chains.", "The onsets share the error of HSE06's gap. In our tests on 150 semiconductors to which it gave 1 to 4 eV, HSE06 missed the measured gap by 0.3 eV on average, and was up to about 1 eV too narrow in ionic ones.", "The remaining notes are on the crystal's structure and ground state.", "The gap of a halide in r²SCAN+rVV10 is typically 25 to 35% too narrow, by our tests."], "caution": "Some of these results are doubtful; see the notes after them.", "structure": {"cell": {"a": 6.49, "b": 3.954, "c": 12.7}, "sites": [["Si", "4c", 0.0947, 0.25, 0.0126], ["Cl", "4c", 0.202, 0.25, 0.1645], ["Cl", "4c", 0.3327, 0.25, 0.9065]], "relaxed_in": "r²SCAN+rVV10", "starting_structure": "a calculated one from the Materials Project"}, "values": {"refractive_index_at_long_wavelengths": 1.86, "electronic_permittivity": 3.45, "refractive_index_at_589_nm": 1.95, "refractive_index_at_589_nm_by_polarisation": {"along a": 1.83, "along b": 2.13, "along c": 1.89}, "birefringence_at_long_wavelengths": 0.134, "birefringence_at_589_nm": 0.298, "abbe_number": 7.4, "onset_of_direct_absorption_at_1_per_μm_eV": 2.85, "onset_above_band_gap_eV": 0.08, "onset_of_direct_absorption_at_10_per_μm_eV": 2.91, "direct_absorption_at_589_nm_per_μm": 0, "efficiency_of_an_ideal_solar_cell_0.5_μm_thick_by_direct_absorption_percent": 6.1}, "ground_state": {"method": "r²SCAN+rVV10", "program": "dft", "energy_above_hull_meV_per_atom": 75, "magnetic_order": "none"}, "notes_on_the_results": {"notes": ["Every transition is moved up by 0.69 eV, which makes the least direct gap 2.85 eV, as in HSE06. The band gap in HSE06 is 2.77 eV, and without phonons nothing is absorbed between the two.", "The transition across r²SCAN+rVV10's least direct gap, at Γ, is allowed: its Kane energy 2|p|²/m is 1.95 eV, as a mean over polarisations (0.00 along a, 5.9 along b and 0.00 along c).", "Some polarisation reaches 1 per μm at 2.85 eV, but from 4.65 to 4.99 eV none does, and only at 5.70 eV do they all. By axis, it is first reached at 5.70 eV along a, 2.85 eV along b and 5.02 eV along c. In between, the strongest absorption falls back to 0.25 per μm, at 4.96 eV.", "Up to 10 eV, the mean ε₂, smoothed by 0.1 eV, has peaks of 2.8 at 3.1 eV, 0.78 at 5.3 eV and 6.1 at 7.1 eV.", "Sunlight (AM1.5G) offers 3.3 mA/cm² above the band gap of 2.77 eV, of which a film 500 nm thick on a mirror, with no reflection at its front, absorbs 2.7 by direct transitions. With only the radiative loss of a perfect absorber with that gap, a film's efficiency would be 6.1%.", "A weaker band lies below the main absorption, and the onset at 1 per μm may be either's.", "The remaining notes are on the crystal's structure and ground state.", "The crystal's relaxation began in space group P2_12_12_1 with 12 atoms in the primitive cell, and ended within 0.03 Å of the higher symmetry of space group Pnma."]}, "run_times": {"this_property": ["HSE06 single point with band energies (12 atoms, 30 k-points, bands at 4 k-points): 13 s on 16 vCPUs (AMD EPYC).", "r²SCAN+rVV10 single point with independent-particle optics (12 atoms, 60 k-points, 30-point k-mesh for the optics, 95 bands, k·p interpolation between the k-points): 48 s on 4 vCPUs (AMD EPYC).", "r²SCAN+rVV10 single point with independent-particle optics (12 atoms, 60 k-points, 1 k-point for the optics, 22 empty bands): 27 s on 4 vCPUs (AMD EPYC).", "Together these used 8.5 vCPU-minutes."]}}